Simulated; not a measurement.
{"formula": "YSc2MgN", "space_group": "P4/mmm", "property": "plasma frequency and Fermi velocity", "method": {"name": "r²SCAN", "program": "The DFT code and BoltzTraP2 26.3.1", "known_error": "In our tests on 28 metals, its plasma frequencies missed the measured ones by 13% in the median and were mostly too high, most of all in the magnets Fe and FeSn, at 1.7 and 2.6 times the measured."}, "notes": ["BoltzTraP2 interpolated the bands from 196 irreducible k-points. The sums over the Fermi surface are at 300 K, without spin–orbit coupling. The plasma frequency is Drude's, unscreened. All electrons are taken to have one mean free path λ, which isn't calculated. Correlations that make electrons heavier are left out.", "These are the figures of the magnetic order that is given, and can change much with that order."], "caution": "The crystal's structure or ground state is in some doubt; see the notes after the results.", "structure": {"cell": {"a": 4.532, "c": 4.863}, "sites": [["Y", "1a", 0, 0, 0], ["Sc", "2e", 0, 0.5, 0.5], ["Mg", "1c", 0.5, 0.5, 0], ["N", "1b", 0, 0, 0.5]], "relaxed_in": "r²SCAN", "starting_structure": "a calculated one from the Alexandria database"}, "values": {"plasma_frequency_eV": 2.0, "rms_fermi_velocity_1e5_m_per_s": 1.96, "resistivity_times_mean_free_path_1e-16_ohm_m2": 27.2, "lowest_plasma_frequency_eV": 1.86, "highest_plasma_frequency_eV": 2.07, "resistivity_times_mean_free_path_along_best_axis_1e-16_ohm_m2": 25.4, "resistivity_times_mean_free_path_along_worst_axis_1e-16_ohm_m2": 31.7, "spin_polarisation_of_current_percent": -12}, "ground_state": {"method": "r²SCAN", "program": "dft", "energy_above_hull_meV_per_atom": 67, "magnetic_order": "ferromagnetic", "kind_of_order_is_decided_in_this_method": false}, "notes_on_the_results": {"notes": ["The plasma frequency is 2.07 eV in the ab plane and 1.86 along c, with a root mean square of 2.00.", "The resistivity times λ is 25.4 × 10⁻¹⁶ Ω m² in the ab plane and 31.7 along c, with a harmonic mean of 27.2.", "The mean plasma frequency is 1.33 eV for the majority spin and 1.50 eV for the minority spin, which add in squares. In these sums the two spins have 0.21 and 0.59 states per eV and atom, with root-mean-square velocities of 2.57 and 1.70 × 10⁵ m/s. With one relaxation time, the current's spin polarisation is 12%, in favour of the minority spin.", "The remaining notes are on the crystal's structure and ground state.", "The magnetic order is undecided, since a rougher run with opposed spins, which are slight within the atomic spheres, ended near or below parallel spins and wasn't followed up. DFT often gives a metal weak moments that the real one lacks, so this one's may not be real."]}, "run_times": {"this_property": ["r²SCAN single point with band energies (5 atoms, 864 k-points, bands at 84 k-points, spin-polarised): 19 s on 4 vCPUs (AMD EPYC).", "r²SCAN single point with band energies, 2 runs (5 atoms, 864 k-points, spin-polarised): 9 s (bands at 196 k-points) and 10 s (bands at 320 k-points) on 16 vCPUs.", "BoltzTraP2, band interpolation and Boltzmann transport, 2 runs (5 atoms, 9 bands): 4 s (84 irreducible k-points) and 4 s (196 irreducible k-points) on 4 vCPUs (AMD EPYC).", "Together these used 6.9 vCPU-minutes."]}}